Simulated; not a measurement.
{"formula": "SnW2O8", "space_group": "P2/c", "property": "electronic permittivity and Born charges", "method": {"name": "HSE06 perturbation theory, with the ions held, on the structure from r²SCAN", "program": "dft", "known_error": "In our tests of HSE06 on 19 crystals without moments, the electronic permittivity was typically 2% from the measured one, and at worst 35% too low."}, "notes": ["The indices and the reflectance, at normal incidence, hold well below the gap and above the vibrations, and the polarisability is by Clausius and Mossotti's relation. A single permittivity is a mean over directions, and the single index and the reflectance follow from the mean electronic permittivity. The principal indices are listed lowest first, and the birefringence is their spread.", "Tensors have x along a and y in the plane of a and b, and a Born tensor is that of the atom at its site's listed position, with a row for each direction of the field. An element's sites are numbered in the structure's order.", "The structure's stability wasn't tested in HSE06.", "The values leave out spin–orbit coupling.", "The remaining notes are on the crystal's structure and ground state.", "In a wide-gap oxide of Ti, V, Nb, Ta, Mo or W, the gap in r²SCAN is typically 0 to 15% below the measured edge of absorption, by our tests."], "values": {"electronic_permittivity": 4.14, "refractive_index": 2.03, "principal_refractive_indices": [1.972, 2.042, 2.084], "birefringence": 0.112, "reflectance_below_the_gap": 0.116, "electronic_polarisability_Å3_per_formula_unit": 16.5, "electronic_permittivity_tensor": [[4.23, 0, -0.2], [0, 4.17, 0], [-0.2, 0, 4.0]], "born_charges_e": [{"site": "Sn", "mean": 5.28, "tensor": [[4.03, 0, -0.61], [0, 5.53, 0], [-0.48, 0, 6.28]]}, {"site": "W", "mean": 5.79, "tensor": [[6.56, -0.21, -0.52], [-0.86, 5.93, -0.02], [-0.47, -0.55, 4.88]]}, {"site": "O1", "mean": -1.7, "tensor": [[-2.45, -1.04, -0.32], [-1.05, -1.55, -0.07], [-0.33, -0.13, -1.09]]}, {"site": "O2", "mean": -2.09, "tensor": [[-1.96, -0.51, 1.29], [-0.76, -1.59, 0.95], [1.18, 0.93, -2.73]]}, {"site": "O3", "mean": -2.21, "tensor": [[-1.23, 0.82, 0.64], [0.64, -3.29, -1.64], [0.41, -1.42, -2.09]]}, {"site": "O4", "mean": -2.43, "tensor": [[-2.93, 0.69, -0.77], [0.5, -2.26, -0.62], [-0.55, -0.81, -2.11]]}]}, "structure": {"cell": {"a": 4.945, "b": 5.819, "c": 10.592, "beta": 117.32}, "sites": [["Sn", "2e", 0, 0.1704, 0.25], ["W", "4g", 0.2228, 0.3216, 0.9844], ["O", "4g", 0.1675, 0.3926, 0.6118], ["O", "4g", 0.2199, 0.157, 0.129], ["O", "4g", 0.2574, 0.0999, 0.8769], ["O", "4g", 0.3194, 0.3963, 0.3948]], "relaxed_in": "r²SCAN", "starting_structure": "a calculated one from the Alexandria database"}, "ground_state": {"method": "r²SCAN", "program": "dft", "energy_above_hull_meV_per_atom": 67, "magnetic_order": "none"}, "run_times": {"this_property": ["HSE06 single point (22 atoms, 12 k-points): 34 s on 16 vCPUs (Intel Xeon).", "HSE06 DFPT permittivity and Born charges with their ground state (22 atoms, 12 k-points, further k-points of its own for the field's response): 1.9 min on 16 vCPUs (Intel Xeon).", "Together these used 39 vCPU-minutes."]}}